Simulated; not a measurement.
{"formula": "Ta3Mo2", "space_group": "I4/mmm", "property": "optical response and colour of a metal", "method": {"name": "r²SCAN", "program": "dft", "known_error": "In our tests on 21 metals, its reflectance near 633 nm missed the measured one by 4 percentage points in the median, but by 19 to 28 in copper, TiN and AuAl₂, and in an earlier test by 38 in VN."}, "notes": ["The spectrum is that of independent particles, without local fields or spin–orbit coupling. The free electrons' damping isn't calculated, but taken as 0.1 eV. The transitions between bands are smeared by 0.1 eV, and their lifetimes, which would smooth peaks and dips, are left out.", "A reflectance is a flat surface's at normal incidence, and the colour is that of its mirror reflection in daylight. They and ε are means over polarisations. The film is free-standing and has that mean ε, and the sunlight is AM1.5G. The sphere is far smaller than the wavelength, and a value for a range is a mean over photon energy.", "The lowest plasmon is taken as the first energy at which ε₁ rises through zero with an ε₂ under 2, or under 5 if that zero is sharp. The strongest peak of energy loss can lie far higher. Over 8 eV ε₁ often grazes zero, so the plasmon can be many eV wide, and another zero could have counted. Its energy hasn't been tested against measurement."], "values": {"unscreened_plasma_energy_of_free_electrons_eV": 7.05, "least_unscreened_plasma_energy_over_polarisations_eV": 6.12, "polarisation_of_plasmon_and_onset": "across c", "lowest_plasmon_eV": 14.62, "interband_onset_eV": null, "reflectance_percent": {"450 nm": 53, "550 nm": 56, "633 nm": 57, "650 nm": 56}, "permittivity_at_633_nm": {"ε1": 1.2, "ε2": 25}, "interband_ε2": {"0.5 eV": 63, "0.75 eV": 40, "1 eV": 24, "1.25 eV": 18, "1.5 eV": 18, "2 eV": 24, "3 eV": 20, "5 eV": 18}, "colour_CIELAB": {"L*": 80, "a*": 0, "b*": 3, "C*": 3}, "sunlight_absorbed_by_an_opaque_piece_percent": 36, "daylight_through_a_10_nm_film_percent": 19, "width_of_hyperbolic_range_eV": 0.0, "absorption_of_a_small_sphere_in_water_um2_per_um3": {"400 to 700 nm": 12, "700 to 1350 nm": 5.2}, "mean_interband_ε2_from_800_to_2500_nm": 29}, "structure": {"cell": {"a": 3.229, "c": 16.2}, "sites": [["Ta", "2a", 0, 0, 0], ["Ta", "4e", 0, 0, 0.1953], ["Mo", "4e", 0, 0, 0.4]], "relaxed_in": "r²SCAN", "starting_structure": "a calculated one from the Alexandria database"}, "ground_state": {"method": "r²SCAN", "program": "dft", "energy_above_hull_meV_per_atom": 1, "magnetic_order": "none"}, "notes_on_the_results": {"notes": ["The free electrons' plasma energy is 7.05 eV (7.5 across c and 6.1 along c). The plasmon is given for light polarised across c, where the crystal conducts best. That polarisation's ε₁ first rises through zero at 1.54 eV, but with an ε₂ of 20 that is too damped to count as a plasmon. The lowest zero that is sharp, or has little loss, is the plasmon at 14.62 eV.", "Up to 8 eV, the mean ε₂ of the transitions between bands has a local peak of 24 at 2.0 eV. For light polarised across c, the ε₂ of the transitions between bands is already over 1 at 0.3 eV, the lowest energy that is looked at, so no onset is given. A clear window, in which it stays under 1 just above the plasmon, is looked for only where the plasmon lies under 5 eV.", "The absorption of a small sphere of it in water has no strong, clear peak between 0.5 and 5 eV, but rises to 29 μm² per μm³ by 5 eV. The sphere's plasmon needs ε₁ near −3.5 and a small ε₂.", "From 2.27 eV to 2.48 eV, ε₁ is negative for one polarisation and positive for another, and that is the widest of several such stretches. But to count as hyperbolic it has to be larger in size than ε₂ in both, and no such range is 0.05 eV wide. Within that stretch it comes nearest at 2.39 eV, where ε is 0.51 + 22i across c and −0.46 + 21i along c."]}, "run_times": {"this_property": ["r²SCAN single point with independent-particle optics (5 atoms, 800 k-points, 51 empty bands): 6.6 min on 4 vCPUs (AMD EPYC)."]}}